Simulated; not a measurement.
{"formula": "Ga(NO2)(NO3)4", "space_group": "C2", "property": "Bader charges", "method": {"name": "r²SCAN+rVV10, with Bader's analysis of the density", "program": "our DFT code", "known_error": "In our tests on over 100 crystals, our DFT code's and VASP's mean charges of an element differed by 0.01 e in the median, and by about 0.3 e at most, in perchlorates, where our DFT code's match a calculation with all the electrons."}, "notes": ["Sites are numbered by element in the order of the structure's list, and are given only where an element's atoms differ by 0.05 e or more.", "A Bader charge is not an oxidation state: in a salt it's usually smaller, and in an alloy it also counts how the atoms share the space.", "Our own script averages the atoms' charges, and gives any maximum of the density on a bond between two like atoms of a non-metal or metalloid to those atoms.", "The remaining notes are on the crystal's structure and ground state.", "In a crystal of molecules, the gap in r²SCAN+rVV10 was typically 35 to 45% narrower than by G₀W₀ in our tests."], "structure": {"cell": {"a": 13.038, "b": 5.726, "c": 8.791, "beta": 132.31}, "sites": [["Ga", "2a", 0, -0.0146, 0], ["N", "2b", 0, 0.8546, 0.5], ["N", "4c", 0.1323, 0.7071, 0.9728], ["N", "4c", 0.169, 0.2987, 0.3229], ["O", "2b", 0, 0.0497, 0.5], ["O", "2b", 0, 0.6596, 0.5], ["O", "4c", 0.0478, 0.8709, 0.8418], ["O", "4c", 0.065, 0.3261, 0.2967], ["O", "4c", 0.159, 0.1762, 0.1857], ["O", "4c", 0.1453, 0.7008, 0.1288], ["O", "4c", 0.1898, 0.5804, 0.9424], ["O", "4c", 0.2166, 0.8776, 0.5344]], "relaxed_in": "r²SCAN+rVV10", "starting_structure": "a measured one from the Crystallography Open Database"}, "values": {"mean_charges_e": {"Ga": 2.02, "N": 0.94, "O": -0.48}, "charges_of_unlike_sites_e": {"N1": 1.05, "N2": 0.9, "N3": 0.92, "O1": -0.09, "O2": -0.09, "O3": -0.63, "O4": -0.49, "O5": -0.67, "O6": -0.56, "O7": -0.42, "O8": -0.49}, "mean_basin_volumes_Å3": {"Ga": 7.6, "N": 5.6, "O": 14.4}}, "ground_state": {"method": "r²SCAN+rVV10", "program": "our DFT code", "energy_above_hull_meV_per_atom": 0, "magnetic_order": "none"}, "notes_on_the_results": {"notes": ["The basins leave out 2% of the cell, where the density is under 0.001 electrons per bohr³.", "The remaining notes are on the crystal's structure and ground state.", "Its volume ends 5% smaller than in the measured structure from which it began. The calculation leaves out thermal and zero-point expansion."]}, "run_times": {"this_property": ["Our DFT code, r²SCAN+rVV10 single point with Bader charges (20 atoms, 180 k-points): 20 s on 16 vCPUs (AMD EPYC)."]}}